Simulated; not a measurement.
{"formula": "Rh2Pt6Zn", "space_group": "C2/m", "property": "band gap", "method": {"name": "HSE06, without phonons or spin–orbit coupling", "program": "dft", "known_error": "In our tests HSE06 closed several narrow gaps, of up to 0.3 eV, and an optical one of 0.75 eV. A zero can also be false where the real crystal has a lower symmetry."}, "notes": ["The remaining notes are on the crystal's structure and ground state.", "The magnetic orders were compared without spin–orbit coupling, which is strong on Rh, and can change which is lowest.", "r²SCAN can give a metal moments that are too large, or that the real one lacks, and can choose the wrong order."], "structure": {"cell": {"a": 8.717, "b": 3.884, "c": 8.273, "beta": 108.28}, "sites": [["Rh", "4i", 0.3343, 0, 0.7795], ["Pt", "4i", 0.0012, 0, 0.6763], ["Pt", "4i", 0.3322, 0, 0.1069], ["Pt", "4i", 0.3343, 0, 0.4457], ["Zn", "2a", 0, 0, 0]], "relaxed_in": "r²SCAN", "starting_structure": "a calculated one from the Alexandria database"}, "values": {"band_gap_eV": 0.0}, "ground_state": {"method": "r²SCAN", "program": "dft", "energy_above_hull_meV_per_atom": 37, "band_gap_eV": 0.0, "band_gap_with_spin_orbit_eV": 0.0, "magnetic_order": "ferromagnetic"}, "notes_on_the_results": {"notes": ["Neither spin has a gap at the Fermi level in HSE06."]}, "run_times": {"this_property": ["HSE06 single point with band energies (9 atoms, 144 k-points, bands at 14 k-points, spin-polarised): 58 s on 16 vCPUs (AMD EPYC).", "HSE06 single point (9 atoms, 144 k-points, spin-polarised): 4.0 min on 16 vCPUs (AMD EPYC).", "Together these used 79 vCPU-minutes."]}}